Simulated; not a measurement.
{"formula": "Rb2Mn2USe6", "space_group": "C2/m", "property": "electric field gradients and quadrupole couplings", "method": {"name": "r²SCAN+rVV10", "program": "our DFT code", "known_error": "In our tests on 74 crystals, none a known magnet or with a U, 83 quadrupole couplings lay typically 10% from the measured ones, but small ones can be far off, and in four salts with nearly degenerate d orbitals Fe's Mössbauer splittings were mostly 1.6 to 3 times too large."}, "notes": ["The gradients are for atoms at rest. Vzz is the tensor's principal value of largest size. A coupling is the size of eQVzz/h, for the isotope's tabulated quadrupole moment Q (Stone, IAEA, INDC(NDS)-0833, 2021). A site's number counts its element's sites in the structure's order.", "Spin–orbit coupling is left out, which can move the gradients at and beside U. In our tests it moved some heavy elements' by next to nothing, and Bi's in Bi₂Se₃ by over half.", "The gradients are those of the magnetic state, whose order, uneven filling of the orbitals or slight distortion can give a site a gradient or an asymmetry that the structure's symmetry forbids. Where it makes a site's atoms differ, the largest is given. An NQR line leaves out the hyperfine field of that order, which would split it.", "The remaining notes are on the crystal's structure and ground state.", "A partly filled 5f shell has several states in r²SCAN, and a calculation can end in one that is up to 0.1 eV per atom above the lowest, with another gap and another ranking of the magnetic orders.", "The ground state's moments on uranium are the spins alone, without the orbital moments that spin–orbit coupling brings. The real moments on uranium, and their order, may be quite different, or they may vanish.", "r²SCAN puts the filled 5f levels of uranium too high and the empty ones too low, which can close a gap, and then makes its magnetic order unreliable.", "Without a U, r²SCAN+rVV10 can turn an insulating sulfide or selenide with moments into a metal, as r²SCAN did GaV₄S₈ in our tests, though most such metals had no gap in HSE06 either.", "r²SCAN+rVV10 can give a metal moments that are too large, or that the real one lacks, and can choose the wrong order."], "caution": "Some of these results are doubtful; see the notes after them.", "structure": {"cell": {"a": 6.797, "b": 11.457, "c": 8.483, "beta": 105.9}, "sites": [["Rb", "4g", 0, 0.1638, 0], ["Mn", "4h", 0, 0.3314, 0.5], ["U", "2c", 0, 0, 0.5], ["Se", "4i", 0.2898, 0, 0.3194], ["Se", "8j", 0.2269, 0.1729, 0.6876]], "relaxed_in": "r²SCAN+rVV10", "starting_structure": "a calculated one from the Alexandria database"}, "values": {"sites": {"Rb": {"Vzz_1e21_V_per_m2": -6.96, "asymmetry": 0.18, "isotope": "87Rb", "quadrupole_coupling_size_MHz": 22.5, "highest_NQR_line_MHz": 11.3}, "Mn": {"Vzz_1e21_V_per_m2": 0.4, "asymmetry": 0.87, "Vzz_axis": "towards a neighbouring Se", "isotope": "55Mn", "quadrupole_coupling_size_MHz": 3.23, "highest_NQR_line_MHz": 0.871}, "U": {"Vzz_1e21_V_per_m2": null}, "Se1": {"Vzz_1e21_V_per_m2": 10.2, "asymmetry": 0.52}, "Se2": {"Vzz_1e21_V_per_m2": 10.8, "asymmetry": 0.79}}}, "ground_state": {"method": "r²SCAN+rVV10", "program": "our DFT code", "energy_above_hull_meV_per_atom": 42, "magnetic_order": "ferromagnetic", "kind_of_order_is_decided_in_this_method": false}, "repeats": [{"of": "a calculation of field gradients", "report": ["Where the record gives no value, any figure that this repeat has for it isn't a value either.", "Electric field gradients at Mn, by VASP in r²SCAN+rVV10, for the crystal at rest. Vzz is the tensor's principal value of largest size, in 10²¹ V/m², and η its asymmetry. C_Q is the size of eQVzz/h, for ⁵⁵Mn, which has spin 5/2 and Q = +330 mb. Every atom is held where it was in our DFT code's calculation of the field gradients.", "Mn: Vzz = +0.83 towards a neighbouring Se and η = 0.27, so ⁵⁵Mn has C_Q = 6.62 MHz and its highest NQR line at 1.96 MHz. A coarser mesh of k-points changes it by 7%.", "Vzz at other sites: Rb −7.15, U +6.23 (with η = 0.82, so of unsure sign), Se1 −11.1, Se2 −11.2 (with η = 0.95, so of unsure sign). Vzz at U is unsure, since the f shell may be partly filled, and this calculation can't be relied on for which of its orbitals are filled.", "Spin–orbit coupling is left out, which can move the gradients at and beside U.", "In our tests in r²SCAN, gradients of under 10²¹ V/m² differed between the two codes by 0.09 × 10²¹ or more at one site in ten.", "The number of sites follows from the structure, which the repeat holds, so it isn't checked."]}], "notes_on_the_results": {"notes": ["In 10²¹ V/m², Vzz comes out as +6.77 (asymmetry 0.36) at U. That isn't given as a value, since the f shell may be partly filled, and this calculation can't be relied on for which of its orbitals are filled.", "At Mn, a coarser mesh of k-points changes the gradient by 7%.", "By Löwdin's projections, Mn's d orbitals hold 5.33 electrons, and dxy + dx²−y² − (dxz + dyz)/2 − dz² is −0.04, with z along the axis of Vzz. These counts move charge from anions to cations, so they compare only between sites with like neighbours, and to about 0.03 electron. A positive imbalance makes Vzz more positive, but uneven p orbitals, which aren't counted, often outweigh it.", "At Rb, Se1 and Se2, a coarser mesh of k-points may change the gradient by up to a quarter, or by 0.04 × 10²¹ V/m² where it is small.", "Where the asymmetry is near 1, Vzz's sign and axis say little.", "The remaining notes are on the crystal's structure and ground state.", "The magnetic order is undecided, since the lowest states are too close to rank with confidence.", "Spin–orbit coupling takes the ground state's density of states at the Fermi level from 0.21 to 0.32 per eV per atom."]}, "run_times": {"this_property": ["Our DFT code, r²SCAN+rVV10 single point with electric field gradients, 2 runs (11 atoms, spin-polarised): 1.7 min (288 k-points) and 3.4 min (700 k-points) on 16 vCPUs (Intel Xeon).", "Our DFT code, r²SCAN+rVV10 single point (11 atoms, 336 k-points, spin-polarised): 2.7 min on 16 vCPUs (AMD EPYC).", "Together these used 2.1 vCPU-hours."]}}